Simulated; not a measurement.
{"formula": "Gd2V2O7", "space_group": "P-1", "property": "magnetic ground state among collinear orders", "method": {"name": "r²SCAN+U (U = 1 eV on V)", "program": "dft", "known_error": "On oxides and halides with a U in our tests, it told rightly whether a magnet has a net moment or is an antiferromagnet in 158 of 184, missed measured ordered moments by 0.3 μB on average, and gave an order to 10 of 11 that really have none. Its competing phases and elements may have used one too. Put on one zero, their energies agreed within 0.13 meV per atom in nine of ten, but about one magnetic run in fifty ended in another state."}, "notes": ["The moments are spins alone, and a site's is that within a sphere whose radius is about 0.4 of its atom's shortest bond.", "A label such as Gd1 counts that element's sites, in the structure's order.", "In our tests on oxides, the gap in r²SCAN with a U missed measured ones by 0.5 eV on average, and was about as often too wide as too narrow."], "caution": "Some of these results are doubtful; see the notes after them.", "values": {"magnetic_order": "ferrimagnetic", "kind_of_order_is_decided_in_this_method": false, "net_moment_μB_per_formula_unit": 9.0, "magnetisation_T": 0.73, "site_moments_μB": {"Gd1": 6.84, "Gd2": [6.85, -6.85], "V1": 0.73, "V2": 0.74, "O3": -0.04, "O4": -0.06, "O7": -0.03}, "list_of_orders": [{"order": "spins opposed in none of the V1–V1 pairs at 2.94 Å, all of the V2–V2 pairs at 3.67 Å, all of the V1–V1 pairs at 4.70 Å, all of the Gd2–Gd2 pairs at 3.66 Å and all of the Gd1–Gd2 pairs at 3.74 Å", "energy_meV_per_magnetic_atom": -0.9}, {"order": "spins opposed in none of the V1–V1 pairs at 2.94 Å, none of the V2–V2 pairs at 3.67 Å, all of the V1–V1 pairs at 4.70 Å, all of the Gd2–Gd2 pairs at 3.66 Å and none of the Gd1–Gd2 pairs at 3.74 Å", "energy_meV_per_magnetic_atom": -0.4}, {"order": "the ground state's order (spins opposed in none of the V1–V1 pairs at 2.94 Å, none of the V2–V2 pairs at 3.67 Å, none of the V1–V1 pairs at 4.70 Å, all of the Gd2–Gd2 pairs at 3.66 Å and half of the Gd1–Gd2 pairs at 3.74 Å)", "energy_meV_per_magnetic_atom": -0.2}, {"order": "parallel spins", "energy_meV_per_magnetic_atom": 0}, {"order": "spins opposed in all of the V1–V1 pairs at 2.94 Å, all of the V2–V2 pairs at 3.67 Å, none of the V1–V1 pairs at 4.70 Å, none of the Gd2–Gd2 pairs at 3.66 Å and all of the Gd1–Gd2 pairs at 3.74 Å", "energy_meV_per_magnetic_atom": 1.5}, {"order": "Gd opposed to V", "energy_meV_per_magnetic_atom": 1.8}]}, "structure": {"cell": {"a": 6.733, "b": 6.869, "c": 6.933, "alpha": 87.02, "beta": 63.43, "gamma": 85.34}, "sites": [["Gd", "2i", 0.2224, 0.4093, 0.2227], ["Gd", "2i", 0.2437, 0.8452, 0.828], ["V", "2i", 0.2242, 0.9274, 0.3469], ["V", "2i", 0.3111, 0.3368, 0.7076], ["O", "2i", 0.0195, 0.8854, 0.6382], ["O", "2i", 0.1408, 0.1819, 0.9313], ["O", "2i", 0.1528, 0.4633, 0.5912], ["O", "2i", 0.2327, 0.7594, 0.1743], ["O", "2i", 0.3791, 0.5154, 0.8524], ["O", "2i", 0.403, 0.1312, 0.236], ["O", "2i", 0.4451, 0.8099, 0.445]], "relaxed_in": "r²SCAN+U (U = 1 eV on V)", "starting_structure": "a calculated one from the Alexandria database"}, "ground_state": {"method": "r²SCAN+U", "program": "dft", "energy_above_hull_meV_per_atom": 80}, "notes_on_the_results": {"notes": ["By their coarse meshes of k-points, the list's energies can be several meV off.", "Another structure of this formula, one from the Materials Project in space group Fd-3m, lies 18 meV per atom below the crystal.", "The magnetic order is undecided, since the lowest states are too close to rank with confidence. One of them has opposed spins and no net moment, and the values are for another. Gd spins are opposed in all of the Gd2–Gd2 pairs at 3.66 Å and in half of the Gd1–Gd2 pairs at 3.74 Å.", "No state is clearly lower than this one, of those found from 48 collinear starts. The list's distances and energies, per Gd or V atom, are from rougher runs with fewer k-points, on the structure relaxed from parallel spins. With the full k-points, and relaxed only where that promised a gain, this state lies 0.2 meV per Gd or V atom below parallel spins. Relaxing this order promised next to no gain, so its structure is the one to which the parallel start relaxed. The gap depends on the order: in r²SCAN+U and on the same k-points, another state, with opposed spins and no net moment, has a gap that is 0.12 eV wider. The list leaves out further states, from −0.2 up.", "The electrons with a U may settle in several states, and this is the lowest that a search found in this cell."]}}